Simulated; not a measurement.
{"formula": "SiC", "space_group": "P6_3mc", "property": "Seebeck coefficient against doping and temperature", "of": {"carriers": "holes"}, "method": {"name": "Boltzmann equation at a constant relaxation time, on HSE06's bands with spin–orbit coupling, as our own script fitted them to its levels and r²SCAN's", "program": "The DFT code and BoltzTraP2 26.3.1", "known_error": "In our only tests with gaps over 1 eV in r²SCAN, on three oxides and TiCoSb, whose gaps reach 2.2 eV, it fell short of all 14 measured coefficients, typically by a third. Our checks add no k-points between the lines that a note describes, so a value can occasionally be off by several times what they show, above all where many bands cross near an edge, as in a supercell."}, "notes": ["Each mass is that of one parabolic band with as many holes and the same conductivity or Seebeck coefficient.", "The values without an axis are for grains of all orientations side by side.", "While one sign of carrier conducts, the coefficient depends on how the relaxation time changes with energy, and not on its length. The second set of values has scattering in proportion to the density of states, which in doped crystals missed measurements by more, nearly always falling short, and sometimes had the wrong sign.", "The highest power factor is sought among the dopings of 10¹⁷ to 10²¹ per cm³ that give the coefficient the carriers' own sign, and leave the Fermi level within 0.5 eV of the gap.", "Doping only moves the Fermi level in the static crystal's bands, which is crude at 10²¹ per cm³. Phonon drag and polarons are left out, and whether the crystal can be so doped or so heated isn't calculated.", "The remaining notes are on the crystal's structure and ground state.", "The gap in r²SCAN is typically 20 to 30% too narrow, by our tests."], "caution": "The crystal's structure or ground state is in some doubt; see the notes after the results.", "values": {"net_doping_per_cm3": [1e+18, 1e+19, 1e+20, 1e+21], "seebeck_coefficient_microvolt_per_K": {"300 K": [600, 402, 210, 65], "600 K": [686, 488, 292, 119], "900 K": [738, 540, 343, 159]}, "seebeck_coefficient_with_scattering_by_density_of_states_microvolt_per_K": {"300 K": [551, 354, 168, 40], "600 K": [638, 440, 246, 86], "900 K": [691, 492, 297, 122]}, "seebeck_coefficient_by_axis_microvolt_per_K": {"a": {"300 K": [604, 406, 212, 66], "600 K": [688, 490, 294, 122], "900 K": [742, 543, 346, 163]}, "c": {"300 K": [null, null, null, null], "600 K": [null, null, null, null], "900 K": [null, null, null, null]}}, "conductivity_over_relaxation_time_1e18_per_ohm_m_s": {"300 K": [null, null, null, null], "600 K": [null, null, null, null], "900 K": [null, null, null, null]}, "conductivity_over_relaxation_time_by_axis_1e18_per_ohm_m_s": {"a": {"300 K": [0.023, 0.23, 2.3, 23], "600 K": [0.023, 0.23, 2.3, 23], "900 K": [0.023, 0.23, 2.3, 23]}, "c": {"300 K": [null, null, null, null], "600 K": [null, null, null, null], "900 K": [null, null, null, null]}}, "fermi_level_below_the_valence_band_top_eV": {"300 K": [-0.11, -0.05, 0.02, 0.16], "600 K": [-0.28, -0.16, -0.03, 0.15], "900 K": [-0.47, -0.29, -0.1, 0.12]}, "conductivity_mass_in_electron_masses": {"300 K": [null, null, null, null], "600 K": [null, null, null, null], "900 K": [null, null, null, null]}, "seebeck_mass_in_electron_masses": {"300 K": [2.3, 2.3, 2.3, 2.2], "600 K": [2.2, 2.2, 2.2, 2.2], "900 K": [2.2, 2.2, 2.2, 2.2]}, "highest_power_factor_over_relaxation_time_1e10_W_per_m_K2_s": {"300 K": null, "600 K": null, "900 K": null}, "doping_at_that_power_factor_per_cm3": {"300 K": null, "600 K": null, "900 K": null}, "seebeck_coefficient_at_that_power_factor_microvolt_per_K": {"300 K": null, "600 K": null, "900 K": null}, "gap_of_these_bands_eV": 2.86}, "structure": {"cell": {"a": 3.078, "c": 40.289}, "sites": [["Si", "2a", 0, 0, 0], ["Si", "2a", 0, 0, 0.125], ["Si", "2a", 0, 0, 0.2501], ["Si", "2b", "1/3", "2/3", 0.0625], ["Si", "2b", "1/3", "2/3", 0.3125], ["Si", "2b", "1/3", "2/3", 0.4376], ["Si", "2b", "1/3", "2/3", 0.6876], ["Si", "2b", "1/3", "2/3", 0.8751], ["C", "2a", 0, 0, 0.0469], ["C", "2a", 0, 0, 0.1719], ["C", "2a", 0, 0, 0.297], ["C", "2b", "1/3", "2/3", 0.1095], ["C", "2b", "1/3", "2/3", 0.3594], ["C", "2b", "1/3", "2/3", 0.4844], ["C", "2b", "1/3", "2/3", 0.7346], ["C", "2b", "1/3", "2/3", 0.9221]], "relaxed_in": "r²SCAN", "starting_structure": "a calculated one from the Materials Project"}, "ground_state": {"method": "r²SCAN", "program": "dft", "energy_above_hull_meV_per_atom": 0, "magnetic_order": "none"}, "notes_on_the_results": {"notes": ["The bands are r²SCAN's, corrected by a fit to HSE06's own levels at 37 k-points. Near the edges the fit misses a point that is left out of it by about 1 meV, on average.", "The bands have a gap of 2.86 eV, against a gap of 2.34 eV in r²SCAN with spin–orbit coupling.", "The sums count the calculated bands' states within 1.2 eV of the band edges, with BoltzTraP2's limit on the Fermi function's argument (fd._FD_XMAX) set to 60. For the second set, our script finds the mean squared velocity at each energy in bins of 0.005 meV, on up to eight randomly shifted k-meshes.", "BoltzTraP2 interpolated the bands from 262 k-points that symmetry leaves distinct, and misses further points near the edges by about 4 meV. The crystal's lattice planes lie up to 40.3 Å apart, so each k-point near a band edge was put on a line of 16 across the zone, at right angles to those planes. As a check, the sums were repeated with lines of half as many, and with a Fourier series that is smoother from one line to the next, each time with other random shifts. That changes the given tables of Seebeck coefficients and conductivities by 5% or less, with a coefficient's size taken as at least 86 μV/K and at most 500. Any that it changes by over 5%, or doesn't give, is null, as is an axis's coefficient wherever its conductivity is. So is any mass or power factor that rests on one, or itself changes by over 10%, or whose best doping isn't settled.", "The remaining notes are on the crystal's structure and ground state.", "One structure of this formula that might lie lower, SiC (a second form in space group R3m, with 98 atoms in its primitive cell), went uncalculated, so the energy above the hull may be too low."]}, "run_times": {"this_property": ["r²SCAN+SOC single point with band energies, 6 runs (32 atoms, 64 k-points): from 16 s (bands at 7 k-points) to 10 min (bands at 99 k-points) on 16 vCPUs, summing to 22 min.", "Gaussian-process model of a hybrid's correction to the bands, 3 runs: 1 s each on 4 vCPUs (Intel Xeon), summing to 3 s.", "HSE06+SOC single point with band energies, 4 runs (32 atoms, 36 k-points, light settings): from 1.8 min (bands at 6 k-points) to 4.0 min (bands at 9 k-points) on 32 vCPUs (AMD EPYC), summing to 11 min.", "BoltzTraP2, band interpolation and Boltzmann transport, 3 runs (32 atoms, 76 bands): from 2.5 min (150 irreducible k-points) to 8.9 min (262 irreducible k-points) on 4 vCPUs (AMD EPYC), summing to 19 min.", "Together these used 13 vCPU-hours."]}}